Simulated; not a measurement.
{"formula": "Cs2PbCl6", "space_group": "Fm-3m", "property": "band gap", "method": {"name": "HSE06, without phonons or spin–orbit coupling, but for the values that name the coupling", "program": "dft", "known_error": "In our tests on 150 semiconductors to which it gave 1 to 4 eV, HSE06 missed the measured gap by 0.3 eV on average, and was up to about 1 eV too narrow in ionic ones."}, "notes": ["The change that spin–orbit coupling makes to the gap is from HSE06 made self-consistent with it."], "structure": {"cell": {"a": 10.363}, "sites": [["Cs", "8c", 0.25, 0.25, 0.25], ["Pb", "4a", 0, 0, 0], ["Cl", "24e", 0.2454, 0, 0]], "relaxed_in": "r²SCAN+rVV10", "starting_structure": "a measured one from the Crystallography Open Database"}, "values": {"band_gap_eV": 2.43, "gap_type": "direct", "valence_top_at": "Γ", "conduction_bottom_at": "Γ", "least_direct_gap_eV": 2.43, "band_gap_with_spin_orbit_eV": 2.44, "least_direct_gap_with_spin_orbit_eV": 2.44}, "ground_state": {"method": "r²SCAN+rVV10", "program": "dft", "energy_above_hull_meV_per_atom": 0, "band_gap_eV": 1.59, "band_gap_with_spin_orbit_eV": 1.6, "magnetic_order": "none"}, "run_times": {"this_property": ["HSE06 single point, 2 runs (9 atoms): 7 s (16 k-points) and 12 s (4×4×4 k-mesh) on 16 vCPUs (AMD EPYC).", "HSE06+SOC single point (9 atoms, 16 k-points): 32 s on 16 vCPUs (AMD EPYC).", "Together these used 14 vCPU-minutes."]}}